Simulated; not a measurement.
{"subject": "A step of wet etching: the Si–N bond of Si(NH₂)₂(OH)–NH₂, attacked in water by HF₂⁻, with 3 further water molecules", "context": "The cluster is a free molecule that stands for one site of silicon nitride, with no lattice to hold it. The etchant is met in buffered and dilute HF. Clusters and etchants are crossed systematically, so this needn't be a workable etch, and one step's rate isn't a film's etch rate.", "cluster_smiles": "N[Si:1](N)(O)[NH2:2]", "etchant_smiles": "[F-:3].F", "numbered_atoms": "1 is the centre, 2 leaves it, and 3 or an atom like it attacks. Protons on N, O, S and halogens are free to move, so the names are of the starting forms.", "total_charge": -1, "method": {"search": "A learned potential (OrbMol-v2), with a correction for the solvent that we fitted to DFT, searched at random for the complexes, intermediates and saddles, with protons passing directly or by way of the other molecules. It kept only paths on which the named etchant breaks the named bond, though a water may bind the centre too, and which leave the cluster's other bonds whole. So an attack by another of the molecules, on another bond or on a capping group may be faster. Most of that search ran on a quicker network that we taught to copy the potential, which then refined the lowest. All structures are closed shells, so no path by way of radicals, or of the solid's own electrons and holes, was searched.", "structures_and_vibrations": "B3LYP-D4 in PySCF, in a C-PCM continuum of water with SMD's radii (but at least 2 Å for metals), then converged the lowest candidates, followed each saddle downhill to both its ends by relaxations in short steps, and gave the vibrations, by differences of its forces. Its basis is def2-SVP on H to F, and def2-TZVP on heavier atoms without the main groups' f functions, with diffuse functions on N, chalcogens and halogens. Every structure, vibration and energy here is from DFT or beyond. ", "energies": "Final energies are single points by PySCF, in the def2-TZVPD basis with density fitting, in SMD's continuum of water at 25 °C, with SMD18's radii for Br and I and at least 2 Å for each metal. Elements past Kr have def2's scalar-relativistic core potentials, and there is no other relativity, no spin–orbit coupling and no counterpoise correction. The second continuum is C-PCM, with 1.2 times the van der Waals radii (1.32 Å for H, and at least 2.4 Å for metals) and no surface tensions. The values in a vacuum are on the same structures. There most ions with two or more negative charges don't bind their last electrons, which only the basis holds in. CCSD(T) is a composite estimate of its basis limit in a vacuum, with ωB97M-V's solvation energy added: Hartree–Fock in quadruple zeta, MP2's correlation extrapolated from triple and quadruple zeta (both by PySCF), and Psi4's DLPNO-CCSD(T) less its local MP2 in triple zeta, with its normal cut-offs, but for a tight one on pairs and looser ones on triples. The bases are jun-cc-pV(n+d)Z for H, B to F and Al to Cl, cc-pwCVnZ for the d block, and aug-cc-pwCVnZ less its highest diffuse shell for the heavier p block, with core potentials from Cu on. The d block's outer cores and the heavier p block's d shells are correlated, and other cores are frozen. On 14 small reactions of ours, the local approximation was 0.014 eV (0.6% of their mean size) from canonical CCSD(T) on average, and at most 0.04 eV (3%), and bound every complex a little too weakly.", "charges_and_bond_orders": "Charges, Wiberg's bond orders (both in intrinsic atomic orbitals) and frontier levels are ωB97M-V's in SMD. Atoms are numbered by their lines in that point's own structure, and angles are in degrees.", "free_energies": "A free energy adds to each method's energy the zero-point and thermal terms of a rigid rotor and harmonic oscillator, with Grimme's free-rotor entropy for soft modes, at 1 mol/L. Each state is the lowest arrangement that was found for it, with no symmetry number or entropy of conformers, so values are for one bond. Changes of conformer and of hydrogen bonds, the moves of protons away from an intermediate's centre or within the reactants' and products' complexes, and a metal's uptake of water are all taken to be fast.", "barriers_and_rates": "The barrier is the largest rise in free energy along the path, from the separate reactants, their complex, or any intermediate that is reached before that rise's top. B3LYP-D4, with estimated thermal terms, judges which minima off the path are so reached. But where such a minimum seemed deep enough to raise the barrier, and its way in lay within about 30 kJ/mol of that top, ωB97M-V at 25 °C settles it for all methods. Every method's barrier is along the path that is lowest by ωB97M-V, which needn't be its own lowest. Rates are Eyring's, with no tunnelling or recrossing. The continuum is that of pure water at 25 °C at every temperature, which is a rough stand-in for a hot or concentrated bath, and its own entropy is counted in the energy. Bringing molecules together costs a gas's entropy here, so a barrier from the separate reactants probably grows too fast with temperature, by roughly 15 kJ/mol in 100 K, and these rates give no reliable activation energy."}, "known_errors": "These calculations missed their check against measurements, in every method. On 31 measured rates of molecules in water, ωB97M-V's barriers are 13 kJ/mol (17%) off on average, which is over a hundredfold in rate. It orders 49 of 53 clearly different pairs of molecules' rates rightly, but its differences are about as far off as the measured ones are large. Against 19 etch rates of Si, Ge and their compounds, each taken as one site's barrier, it's 27 kJ/mol (30%) off, and orders only 16 of 21 clear pairs rightly, so it doesn't predict selectivities. Its 22 activation energies are 30 kJ/mol (51%) too low on average. No molecule tested an oxidation, fluoride's attack on Si, or any bond of Si or Ge but Si–O, and nothing tested HfO₂, ZrO₂, a low-k film or any III–V compound but AlN. For Si–N bonds, ωB97M-V's barriers are 38 kJ/mol (40%) too low on average against six etch rates of silicon nitride, and they wrongly make it faster than silica in dilute HF. In our own tests, three new searches in place of the one, with an earlier and less thorough way of following them up, moved 102 barriers by 4 kJ/mol (6%) on average, 13 of them by over 10, and by at most 26. Converging and vibrating the structures again in a triple-zeta basis on every atom moved 21 smaller cases' barriers by 1.2 kJ/mol (1.4%) on average, and by at most 4. The forces leave out the grid's response. Adding it, on a finer grid, moved 34 structures' free energies by 0.3 kJ/mol on average (0.4% of a typical barrier), and by at most 3.", "separate_reactants": {"about": "The zero of every level is the cluster alone at 1 mol/L, and the etchant together with its waters at 1 mol/L, each in the continuum. The etchant's waters are arranged as in a further search, for forms with fewer hydrogen bonds, whose softer vibrations lower the free energy. ", "cluster": {"centre": "Si2", "centre's_charge": 1.79, "centre's_neighbours": [{"atoms": "Si2–N4", "group": "NH₂, which leaves", "length_ang": 1.707, "bond_order": 0.83, "charge": -1.06, "hydrogen_bonds_accepted": 0}, {"atoms": "Si2–N1", "group": "NH₂", "length_ang": 1.719, "bond_order": 0.8, "charge": -1.07, "hydrogen_bonds_accepted": 0, "angle_from_the_leaving_atom": 105}, {"atoms": "Si2–N3", "group": "NH₂", "length_ang": 1.716, "bond_order": 0.8, "charge": -1.06, "hydrogen_bonds_accepted": 0, "angle_from_the_leaving_atom": 106}, {"atoms": "Si2–O5", "group": "OH", "length_ang": 1.669, "bond_order": 0.7, "charge": -0.93, "hydrogen_bonds_accepted": 0, "angle_from_the_leaving_atom": 119}], "highest_filled_eV": -9.306, "lowest_empty_eV": 0.772}, "etchant_with_its_waters": {"molecules": "HF₂⁻ + 3 H₂O", "highest_filled_eV": -11.33, "imaginary_modes_counted_as_real_per_cm": ["52i"]}}, "mechanism": "associative: the centre takes a new group, and the bond breaks afterwards", "lowest_path_found": [{"point": "the reactants' complex", "molecules": "SiH₈N₃O⁺ + 2 F⁻ + 3 H₂O", "free_energy_at_25_C_kJ_per_mol": {"ωB97M-V": 21.2, "r²SCAN-D4": 4.5, "LC-ωPBE-D3(BJ)": 20.3, "CCSD(T)": 31.0, "ωB97M-V in C-PCM": 24.9}, "energy_without_thermal_terms_by_ωB97M-V_kJ_per_mol": -64.0, "centre": "Si2", "centre's_charge": 1.82, "centre's_neighbours": [{"atoms": "Si2–N5", "group": "NH₂, which leaves", "length_ang": 1.691, "bond_order": 0.86, "charge": -1.05, "hydrogen_bonds_accepted": 0}, {"atoms": "Si2–N1", "group": "NH₂", "length_ang": 1.697, "bond_order": 0.85, "charge": -1.06, "hydrogen_bonds_accepted": 0, "angle_from_the_leaving_atom": 110}, {"atoms": "Si2–N3", "group": "NH₃", "length_ang": 1.833, "bond_order": 0.54, "charge": -0.83, "hydrogen_bonds_accepted": 0, "angle_from_the_leaving_atom": 112}, {"atoms": "Si2–O4", "group": "OH", "length_ang": 1.619, "bond_order": 0.82, "charge": -0.96, "hydrogen_bonds_accepted": 0, "angle_from_the_leaving_atom": 107}]}, {"point": "saddle 1", "what": "Between the two ends of its descents, Si2–F7 forms.", "unstable_mode_per_cm": "129i", "that_mode_mostly_changes": ["Si2–F7"], "free_energy_at_25_C_kJ_per_mol": {"ωB97M-V": 43.6, "PBE0-D3(BJ)": 44.8, "r²SCAN-D4": 33.4, "LC-ωPBE-D3(BJ)": 45.5, "CCSD(T)": 52.9, "ωB97M-V in C-PCM": 52.7}, "energy_without_thermal_terms_by_ωB97M-V_kJ_per_mol": -38.5, "centre": "Si2", "centre's_charge": 1.81, "centre's_neighbours": [{"atoms": "Si2–N5", "group": "NH₂, which leaves", "length_ang": 1.688, "bond_order": 0.87, "charge": -1.04, "hydrogen_bonds_accepted": 0}, {"atoms": "Si2–N1", "group": "NH₂", "length_ang": 1.718, "bond_order": 0.8, "charge": -1.03, "hydrogen_bonds_accepted": 1, "angle_from_the_leaving_atom": 125}, {"atoms": "Si2–N3", "group": "NH₃", "length_ang": 1.853, "bond_order": 0.53, "charge": -0.79, "hydrogen_bonds_accepted": 0, "angle_from_the_leaving_atom": 115}, {"atoms": "Si2–O4", "group": "OH", "length_ang": 1.657, "bond_order": 0.74, "charge": -0.96, "hydrogen_bonds_accepted": 0, "angle_from_the_leaving_atom": 103}, {"atoms": "Si2–F7", "group": "F", "length_ang": 2.437, "bond_order": 0.14, "charge": -0.7, "hydrogen_bonds_accepted": 2, "angle_from_the_leaving_atom": 78}]}, {"point": "intermediate 1", "what": "an adduct", "molecules": "SiH₈N₃OF + F⁻ + 3 H₂O", "energy_without_thermal_terms_by_ωB97M-V_kJ_per_mol": -113.5, "note": "It's the same molecule as intermediate 2, but for its conformer and any protons away from the centre, with a like group named as the one that leaves. So no saddle need be crossed between them.", "centre": "Si2", "centre's_charge": 1.82, "centre's_neighbours": [{"atoms": "Si2–N5", "group": "NH₂, which leaves", "length_ang": 1.748, "bond_order": 0.75, "charge": -1.02, "hydrogen_bonds_accepted": 1}, {"atoms": "Si2–N1", "group": "NH₂", "length_ang": 1.748, "bond_order": 0.74, "charge": -1.01, "hydrogen_bonds_accepted": 1, "angle_from_the_leaving_atom": 121}, {"atoms": "Si2–N3", "group": "NH₃", "length_ang": 1.977, "bond_order": 0.43, "charge": -0.79, "hydrogen_bonds_accepted": 0, "angle_from_the_leaving_atom": 89}, {"atoms": "Si2–O4", "group": "OH", "length_ang": 1.688, "bond_order": 0.69, "charge": -0.93, "hydrogen_bonds_accepted": 0, "angle_from_the_leaving_atom": 119}, {"atoms": "Si2–F7", "group": "F", "length_ang": 1.724, "bond_order": 0.48, "charge": -0.66, "hydrogen_bonds_accepted": 0, "angle_from_the_leaving_atom": 92}]}, {"point": "intermediate 2", "what": "an adduct", "molecules": "SiH₈N₃OF + F⁻ + 3 H₂O", "free_energy_at_25_C_kJ_per_mol": {"ωB97M-V": -22.8, "PBE0-D3(BJ)": -21.0, "r²SCAN-D4": -32.3, "LC-ωPBE-D3(BJ)": -19.9, "CCSD(T)": -21.3, "ωB97M-V in C-PCM": -12.3}, "energy_without_thermal_terms_by_ωB97M-V_kJ_per_mol": -114.6, "note": "It's the same molecule as intermediate 1, but for its conformer and any protons away from the centre, with a like group named as the one that leaves. So no saddle need be crossed between them.", "centre": "Si2", "centre's_charge": 1.81, "centre's_neighbours": [{"atoms": "Si2–N5", "group": "NH₃, which leaves", "length_ang": 1.981, "bond_order": 0.42, "charge": -0.78, "hydrogen_bonds_accepted": 0}, {"atoms": "Si2–N1", "group": "NH₂", "length_ang": 1.722, "bond_order": 0.81, "charge": -1.05, "hydrogen_bonds_accepted": 0, "angle_from_the_leaving_atom": 90}, {"atoms": "Si2–N3", "group": "NH₂", "length_ang": 1.75, "bond_order": 0.73, "charge": -1.02, "hydrogen_bonds_accepted": 1, "angle_from_the_leaving_atom": 89}, {"atoms": "Si2–O4", "group": "OH", "length_ang": 1.697, "bond_order": 0.66, "charge": -0.9, "hydrogen_bonds_accepted": 1, "angle_from_the_leaving_atom": 86}, {"atoms": "Si2–F6", "group": "F", "length_ang": 1.721, "bond_order": 0.49, "charge": -0.66, "hydrogen_bonds_accepted": 0, "angle_from_the_leaving_atom": 177}], "imaginary_modes_counted_as_real_per_cm": ["50i"]}, {"point": "saddle 2", "what": "Between the two ends of its descents, Si2–N5 breaks.", "unstable_mode_per_cm": "80i", "that_mode_mostly_changes": ["Si2–N5"], "free_energy_at_25_C_kJ_per_mol": {"ωB97M-V": -10.9, "PBE0-D3(BJ)": -7.0, "r²SCAN-D4": -19.7, "LC-ωPBE-D3(BJ)": 0.2, "CCSD(T)": -7.8, "ωB97M-V in C-PCM": -9.6}, "energy_without_thermal_terms_by_ωB97M-V_kJ_per_mol": -88.0, "centre": "Si2", "centre's_charge": 1.88, "centre's_neighbours": [{"atoms": "Si2–N5", "group": "NH₃, which leaves", "length_ang": 2.916, "bond_order": 0.08, "charge": -0.86, "hydrogen_bonds_accepted": 0}, {"atoms": "Si2–N1", "group": "NH₂", "length_ang": 1.707, "bond_order": 0.82, "charge": -1.06, "hydrogen_bonds_accepted": 0, "angle_from_the_leaving_atom": 81}, {"atoms": "Si2–N3", "group": "NH₂", "length_ang": 1.727, "bond_order": 0.76, "charge": -1.03, "hydrogen_bonds_accepted": 1, "angle_from_the_leaving_atom": 77}, {"atoms": "Si2–O4", "group": "OH", "length_ang": 1.63, "bond_order": 0.77, "charge": -0.92, "hydrogen_bonds_accepted": 1, "angle_from_the_leaving_atom": 76}, {"atoms": "Si2–F6", "group": "F", "length_ang": 1.64, "bond_order": 0.58, "charge": -0.61, "hydrogen_bonds_accepted": 0, "angle_from_the_leaving_atom": 177}]}, {"point": "the products' complex", "molecules": "SiH₄N₂OF⁻ + NH₄⁺ + F⁻ + 3 H₂O", "free_energy_at_25_C_kJ_per_mol": {"ωB97M-V": -15.0, "PBE0-D3(BJ)": -24.1, "r²SCAN-D4": -35.0, "LC-ωPBE-D3(BJ)": -12.2, "CCSD(T)": -11.8, "ωB97M-V in C-PCM": -6.8}, "energy_without_thermal_terms_by_ωB97M-V_kJ_per_mol": -107.7, "centre": "Si2", "centre's_charge": 1.85, "centre's_neighbours": [{"atoms": "Si2–N5", "group": "NH₄, which leaves", "length_ang": 3.68, "bond_order": 0, "charge": -0.64, "hydrogen_bonds_accepted": 0}, {"atoms": "Si2–N1", "group": "NH₂", "length_ang": 1.732, "bond_order": 0.75, "charge": -1.04, "hydrogen_bonds_accepted": 1}, {"atoms": "Si2–N3", "group": "NH₂", "length_ang": 1.736, "bond_order": 0.74, "charge": -1.04, "hydrogen_bonds_accepted": 1}, {"atoms": "Si2–O4", "group": "O", "length_ang": 1.579, "bond_order": 1.01, "charge": -1.11, "hydrogen_bonds_accepted": 2}, {"atoms": "Si2–F7", "group": "F", "length_ang": 1.654, "bond_order": 0.57, "charge": -0.61, "hydrogen_bonds_accepted": 0}]}], "barrier": {"at_25_C_kJ_per_mol": {"ωB97M-V": 43.6, "PBE0-D3(BJ)": 44.8, "r²SCAN-D4": 33.4, "LC-ωPBE-D3(BJ)": 45.5, "CCSD(T)": 52.9, "ωB97M-V in C-PCM": 52.7}, "range_over_the_methods_kJ_per_mol": 19.5, "that_range_as_percent_of_ωB97M-V's_barrier": 45, "by_ωB97M-V_it_runs": "from the separate reactants to saddle 1", "its_parts_by_ωB97M-V_kJ_per_mol": {"energy_in_a_vacuum": -37.9, "the_continuum": -0.5, "zero_point_energy": 22.6, "thermal_enthalpy": -5.7, "minus_T_times_entropy": 65.2}, "the_same_rise_by_the_structures'_B3LYP-D4_kJ_per_mol": 45.5}, "rates": [{"celsius": 25, "barrier_by_ωB97M-V_kJ_per_mol": 43.6, "log10_of_the_rate_per_second_with_1_mol_per_L_of_etchant": {"ωB97M-V": 5.1, "PBE0-D3(BJ)": 4.9, "r²SCAN-D4": 6.9, "LC-ωPBE-D3(BJ)": 4.8, "CCSD(T)": 3.5, "ωB97M-V in C-PCM": 3.6}, "log10_of_the_dilute_rate_constant_from_the_separate_reactants_by_ωB97M-V_L_per_mol_s": 5.1}, {"celsius": 80, "barrier_by_ωB97M-V_kJ_per_mol": 55.5, "log10_of_the_rate_per_second_with_1_mol_per_L_of_etchant": {"ωB97M-V": 4.7, "PBE0-D3(BJ)": 4.5, "r²SCAN-D4": 6.2, "LC-ωPBE-D3(BJ)": 4.4, "CCSD(T)": 3.3, "ωB97M-V in C-PCM": 3.3}}], "another_path": {"mechanism": "associative: the centre takes a new group, and the bond breaks afterwards", "points": ["the reactants' complex", {"point": "saddle 3", "what": "Between the two ends of its descents, Si2–F6 forms.", "unstable_mode_per_cm": "118i", "that_mode_mostly_changes": ["Si2–F6"], "free_energy_at_25_C_kJ_per_mol": {"ωB97M-V": 45.1, "PBE0-D3(BJ)": 42.0, "r²SCAN-D4": 32.3, "LC-ωPBE-D3(BJ)": 47.1, "CCSD(T)": 55.2, "ωB97M-V in C-PCM": 50.2}, "energy_without_thermal_terms_by_ωB97M-V_kJ_per_mol": -46.4, "centre": "Si2", "centre's_charge": 1.82, "centre's_neighbours": [{"atoms": "Si2–N5", "group": "NH₃, which leaves", "length_ang": 1.841, "bond_order": 0.54, "charge": -0.81, "hydrogen_bonds_accepted": 0}, {"atoms": "Si2–N1", "group": "NH₂", "length_ang": 1.691, "bond_order": 0.86, "charge": -1.05, "hydrogen_bonds_accepted": 0, "angle_from_the_leaving_atom": 113}, {"atoms": "Si2–N3", "group": "NH₂", "length_ang": 1.719, "bond_order": 0.79, "charge": -1.02, "hydrogen_bonds_accepted": 1, "angle_from_the_leaving_atom": 108}, {"atoms": "Si2–O4", "group": "OH", "length_ang": 1.649, "bond_order": 0.75, "charge": -0.95, "hydrogen_bonds_accepted": 0, "angle_from_the_leaving_atom": 102}, {"atoms": "Si2–F6", "group": "F", "length_ang": 2.501, "bond_order": 0.12, "charge": -0.78, "hydrogen_bonds_accepted": 1, "angle_from_the_leaving_atom": 73}]}, "intermediate 2", "saddle 2", "the products' complex"], "barrier_at_25_C_kJ_per_mol": {"ωB97M-V": 45.1, "PBE0-D3(BJ)": 42.0, "r²SCAN-D4": 32.3, "LC-ωPBE-D3(BJ)": 47.1, "CCSD(T)": 55.2, "ωB97M-V in C-PCM": 50.2}}, "net_reaction": {"about": "That bond's reaction with the neutral reagent, between separate molecules in the continuum with no explicit water, each at 1 mol/L but for water, which is pure. Against eight measured equilibria, ωB97M-V's net reactions are 28 kJ/mol (109%) too favourable for the four in which HF replaces a borate's OH, and 6 (47%) off on average for the rest. Against the NBS tables (Wagman et al., J. Phys. Chem. Ref. Data 11, Suppl. 2, 1982), ωB97M-V in SMD hydrates a lone HF 14 kJ/mol (43%) too weakly, and a water 4 kJ/mol (16%) too strongly, which by itself makes the side with HF too high.", "smiles": "F + N[Si](N)(N)O >> N + N[Si](N)(O)F", "free_energy_at_25_C_kJ_per_mol": {"ωB97M-V": -93.7, "PBE0-D3(BJ)": -89.7, "r²SCAN-D4": -97.8, "LC-ωPBE-D3(BJ)": -90.5, "CCSD(T)": -92.8, "ωB97M-V in C-PCM": -95.4}, "energy_without_thermal_terms_by_ωB97M-V_kJ_per_mol": -90.4}, "other_saddles_or_held_points": {"about": "These are the structures' own B3LYP-D4 energies, with no thermal terms, above the reactants' complex. None is on the paths above.", "list": [{"between": ["the products' complex", "an adduct"], "is_a_saddle": true, "energy_kJ_per_mol": 2.0, "changing_bonds_ang": ["Si–N 2.86"]}, {"between": ["an adduct", "an adduct"], "is_a_saddle": true, "energy_kJ_per_mol": 19.4, "changing_bonds_ang": ["O–H 1.16", "O–H 1.27"]}, {"between": ["intermediate 2", "an adduct"], "is_a_saddle": true, "energy_kJ_per_mol": 21.7, "changing_bonds_ang": ["N–H 1.20", "O–H 1.33"]}]}, "starts_in_the_search": 9639, "series": ["Si–NH₂, with NH₂ or OH on the centre, in which what changes is the number of OH groups on the centre", "Si(NH₂)₂(OH)–NH₂ with each etchant"], "structures_ang": {"the separate cluster": ["N 0.001 1.604 -0.238", "Si 0.127 -0.075 0.105", "N -1.036 -0.932 1.031", "N 0.137 -0.829 -1.426", "O 1.470 -0.211 1.086", "H -0.708 1.931 -0.892", "H 0.132 2.283 0.509", "H -1.070 -0.804 2.040", "H -1.974 -1.060 0.658", "H 0.073 -1.840 -1.516", "H 0.624 -0.414 -2.216", "H 2.225 0.349 0.857"], "the reactants' complex": ["N 1.139 0.786 -2.110", "Si 0.426 -0.601 -1.440", "N 1.174 -0.623 0.233", "O -1.169 -0.698 -1.180", "N 0.861 -1.957 -2.352", "F 0.940 1.627 1.561", "F -2.485 1.016 0.041", "O -0.687 3.008 -0.021", "O -0.585 -2.048 2.059", "O -1.342 0.544 2.377", "H 1.164 1.656 -1.581", "H 1.034 0.973 -3.106", "H 1.117 0.319 0.742", "H 2.166 -0.885 0.207", "H 0.690 -1.300 0.858", "H -0.222 -2.372 2.896", "H 0.337 -2.827 -2.300", "H -1.702 0.018 -0.678", "H 1.811 -2.100 -2.684", "H -0.017 2.567 0.559", "H -0.911 -1.128 2.256", "H -1.408 2.336 -0.065", "H -1.860 0.709 1.546", "H -0.473 0.980 2.183"], "saddle 1": ["N -0.918 0.141 1.652", "Si -1.042 -0.421 0.032", "N 0.699 -0.594 -0.576", "O -1.422 -2.028 0.165", "N -2.156 0.127 -1.112", "F 0.912 -3.048 0.593", "F -0.332 1.888 -0.293", "O 0.294 2.098 -2.814", "O 1.285 -1.514 2.716", "O 2.065 1.818 0.631", "H -0.838 1.146 1.789", "H -1.600 -0.253 2.300", "H 1.039 -1.538 -0.272", "H 1.341 0.120 -0.195", "H -0.625 -2.588 0.388", "H -2.213 1.088 -1.425", "H -2.754 -0.519 -1.619", "H 0.767 -0.543 -1.598", "H -0.152 1.357 -3.248", "H 0.036 2.018 -1.856", "H 1.215 -2.169 1.974", "H 0.607 -0.846 2.471", "H 1.141 1.992 0.293", "H 2.652 2.265 0.005"], "intermediate 1": ["N 0.541 -1.406 -0.647", "Si 1.217 -0.742 0.822", "N 1.485 0.985 -0.104", "O 2.890 -0.762 1.045", "N 0.209 0.083 1.988", "F -0.761 2.256 -1.066", "F 0.999 -2.251 1.626", "O -2.186 1.075 0.780", "O -1.667 0.651 -2.913", "O -2.280 -1.232 -0.801", "H 0.759 -0.964 -1.538", "H 0.625 -2.416 -0.746", "H 1.929 1.670 0.514", "H 0.612 1.434 -0.470", "H 3.200 -1.542 1.526", "H 0.006 -0.436 2.841", "H 0.451 1.041 2.237", "H 2.121 0.881 -0.900", "H -1.711 1.594 0.073", "H -1.432 0.663 1.274", "H -1.301 1.300 -2.250", "H -1.972 -0.085 -2.343", "H -1.296 -1.348 -0.721", "H -2.438 -0.448 -0.226"], "intermediate 2": ["N 1.685 2.395 0.539", "Si 1.350 0.710 0.422", "N 1.337 -0.213 -1.065", "O 0.834 -0.110 1.816", "N -0.567 1.126 0.143", "F 2.992 0.296 0.730", "F -2.273 -1.143 -0.136", "O -1.696 -1.132 2.454", "O -0.093 -2.637 -0.561", "O -2.175 -0.486 -2.666", "H 2.640 2.737 0.583", "H 1.025 3.131 0.308", "H 2.251 -0.410 -1.470", "H 0.702 0.073 -1.809", "H 1.560 -0.534 2.295", "H -0.947 1.651 0.936", "H -0.728 1.702 -0.688", "H -0.952 -2.184 -0.384", "H -0.787 -0.779 2.339", "H -2.017 -1.185 1.520", "H -1.163 0.282 0.039", "H 0.509 -1.869 -0.727", "H -1.258 -0.676 -2.912", "H -2.230 -0.746 -1.707"], "saddle 2": ["N -1.193 -2.257 0.975", "Si -1.037 -1.402 -0.494", "N 0.196 -1.762 -1.649", "O -1.282 0.194 -0.273", "N 1.397 -0.492 0.829", "F -2.368 -1.911 -1.307", "F 0.439 1.958 -0.843", "O 0.596 3.100 1.472", "O 0.908 0.627 -3.091", "O -1.319 1.232 2.366", "H -0.437 -2.187 1.651", "H -1.556 -3.208 0.940", "H 1.126 -1.911 -1.263", "H -0.026 -2.518 -2.298", "H -0.589 0.881 -0.542", "H 1.467 0.384 0.304", "H 2.328 -0.914 0.841", "H 0.555 2.719 0.548", "H -0.666 1.939 2.169", "H 0.253 4.002 1.391", "H 0.646 -0.245 -2.709", "H 0.787 1.230 -2.318", "H -1.406 0.773 1.504", "H 1.180 -0.234 1.794"], "the products' complex": ["N 0.905 2.287 -0.790", "Si -0.104 1.737 0.505", "N -1.536 1.095 -0.236", "O 0.605 0.728 1.492", "N -0.694 -1.564 2.021", "F 0.358 -2.918 0.024", "F -0.579 3.078 1.350", "O -0.934 -1.337 -1.632", "O 1.019 0.274 -2.845", "O 2.303 -1.101 0.362", "H 1.882 2.449 -0.539", "H 0.576 3.094 -1.322", "H 1.013 0.976 -2.148", "H -2.304 0.876 0.402", "H -0.217 -0.614 1.887", "H -0.480 -1.944 2.947", "H -0.325 -2.209 1.262", "H -1.923 1.636 -1.012", "H -0.452 -1.952 -1.016", "H -1.709 -1.464 1.933", "H 0.364 -0.379 -2.505", "H -1.163 -0.542 -1.088", "H 1.744 -0.385 0.760", "H 1.652 -1.823 0.189"], "saddle 3": ["N -1.029 0.992 -2.576", "Si -0.183 0.653 -1.151", "N -0.511 1.440 0.342", "O 1.374 1.034 -1.537", "N -0.050 -1.153 -0.821", "F -2.481 -0.155 -0.581", "F 1.729 -1.724 1.101", "O 0.109 -0.254 2.571", "O -2.515 -1.166 1.815", "O 3.189 0.232 0.307", "H -0.540 1.109 -3.460", "H -2.002 0.723 -2.676", "H -1.496 1.540 0.578", "H -0.022 2.326 0.476", "H 2.075 0.809 -0.871", "H 0.241 -1.663 -1.662", "H 0.635 -1.407 -0.053", "H -2.536 -0.767 0.898", "H 0.744 -0.873 2.129", "H -0.059 0.412 1.859", "H -1.626 -0.929 2.154", "H -0.987 -1.489 -0.564", "H 3.271 0.856 1.044", "H 2.671 -0.546 0.676"]}, "run_times": ["search by a learned potential (OrbMol-v2) plus a model of solvation (24 atoms): 868 s on 32 vCPUs (AMD EPYC).", "convergence of saddles, with the descents to their ends, by B3LYP-D4 in C-PCM water, in PySCF, 6 runs (24 atoms): 327 to 551 s each on 8 vCPUs (AMD EPYC, Intel Xeon).", "relaxation of the lowest candidates by B3LYP-D4 in C-PCM water, in PySCF, 4 runs (24 atoms): 196 to 437 s each on 8 vCPUs (AMD EPYC).", "vibrations by B3LYP-D4 in C-PCM water, in PySCF, 7 runs (24 atoms): 498 to 863 s each on 16 vCPUs (AMD EPYC, Intel Xeon).", "def2-TZVPD single points in PySCF, in four functionals in SMD water, and in ωB97M-V also in C-PCM and a vacuum, 16 runs (2 to 24 atoms): 11 to 647 s each on 4 vCPUs (AMD EPYC, Intel Xeon).", "search by a learned potential (OrbMol-v2) plus a model of solvation, 3 runs (12 atoms): 99 to 333 s each on 16 vCPUs (AMD EPYC).", "relaxation of the lowest candidates by B3LYP-D4 in C-PCM water, in PySCF, 8 runs (2 to 12 atoms): 12 to 146 s each on 4 vCPUs (AMD EPYC, Intel Xeon).", "vibrations by B3LYP-D4 in C-PCM water, in PySCF, 7 runs (2 to 12 atoms): 7 to 191 s each on 4 vCPUs (AMD EPYC, Intel Xeon).", "search by a learned potential (OrbMol-v2) plus a model of solvation, 3 runs (2 to 10 atoms): 11 to 41 s each on 4 vCPUs (AMD EPYC)."]}